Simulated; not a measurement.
{"formula": "LiBaLaTeO6", "space_group": "F-43m", "property": "band gap", "method": {"name": "HSE06, without phonons or spin–orbit coupling, but for the values that name the coupling", "program": "dft", "known_error": "In our tests on crystals other than halides to which it gave 4 to 6 eV, HSE06 missed 14 measured band gaps by 0.4 eV on average, nearly always too narrow, and 28 edges of absorption by as much, either way."}, "notes": ["The change that spin–orbit coupling makes to the gap is from HSE06 made self-consistent with it."], "structure": {"cell": {"a": 8}, "sites": [["Li", "4a", 0, 0, 0], ["Ba", "4c", 0.25, 0.25, 0.25], ["La", "4d", 0.75, 0.75, 0.75], ["Te", "4b", 0.5, 0.5, 0.5], ["O", "24f", 0.2602, 0, 0]], "relaxed_in": "r²SCAN", "starting_structure": "a calculated one from the Materials Project"}, "values": {"band_gap_eV": 5.34, "gap_type": "direct", "valence_top_at": "Γ", "conduction_bottom_at": "Γ", "least_direct_gap_eV": 5.34, "band_gap_with_spin_orbit_eV": 5.34, "least_direct_gap_with_spin_orbit_eV": 5.34}, "ground_state": {"method": "r²SCAN", "program": "dft", "energy_above_hull_meV_per_atom": 23, "band_gap_eV": 3.92, "band_gap_with_spin_orbit_eV": 3.92, "magnetic_order": "none"}, "run_times": {"this_property": ["HSE06 single point, 2 runs (10 atoms): 4 s (3×3×3 k-mesh) and 7 s (4×4×4 k-mesh) on 16 vCPUs (Intel Xeon).", "HSE06+SOC single point (10 atoms, 3×3×3 k-mesh): 25 s on 16 vCPUs (Intel Xeon).", "Together these used 9.6 vCPU-minutes."]}}